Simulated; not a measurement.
{"step": "Al(CH3)Cl2* → Al(CH3)Cl* + Cl*", "covered_by": "Al*, 12 in the cell, or 13.2 a nm²", "face": "CoAl(110)", "about": "Part of a network of reactions for the thermal atomic layer deposition of CoAl on itself. The slab was cut from the crystal at rev-vdW-DF2's lattice (a = 2.839 Å), and is 6.2 Å thick, with its lowest 50% of atoms held and Al and Co outermost. It's the face that NiAl and RhAl have lowest in rev-vdW-DF2, and its surface energy is 5% above that of CoAl's own lowest, (210), at the middle of the film's range of chemical potentials. In rev-vdW-DF2's tests of this slab with Cl, CO and an adatom, a finer k-mesh than the energies' moved an energy of adsorption by up to 0.02 eV (0.8%), a wider cell (where the site was the same) by 0.006 eV (0.3%), and more held layers by 0.04 eV (1.9%), where the percentages are of those energies' mean size. The clean slab has no moment in rev-vdW-DF2, but r²SCAN+rVV10 has a magnetic state that is 41 meV an atom lower, which isn't used.", "method": "Plane-wave PAW DFT in our DFT code. rev-vdW-DF2 made the structures and vibrations, from starts that learned potentials proposed, and r²SCAN+rVV10, optB88-vdW and RPBE are single points on those structures. optB88-vdW is close kin to rev-vdW-DF2, so their agreement shows little. RPBE has no dispersion, so it binds large fragments too weakly, to the slab and to each other. A star marks what is adsorbed. Energies are electronic, with no zero-point energy unless they say so. PET-MAD ran with D3 dispersion. The slab is Al32Co32, with its lowest 32 atoms held, in a cell of 0.91 nm² by 25 Å, with a dipole correction. Its k-mesh is 2×2 shifted for structures and 3×3 shifted for energies, which are extrapolated from a Gaussian smearing of 0.2 eV. Each energy had a search for lower electronic states. rev-vdW-DF2's also tested for a magnet, and the other methods have spin only where it found one. In a bond or a structure the slab's atoms are marked (s) and the layer's (l), and z is from the slab's highest atom under the layer alone. Atoms count as bonded within 1.22 times the sum of their covalent radii plus 0.1 Å, and hollows of different stacking aren't told apart. Wavenumbers are with the slab held still, so by the reduced mass the stretch of a bond to one of its atoms is too low, by up to about half where that atom is much the lighter. The layer is held still too, so the stretch of a heavy atom's bond to one of its light atoms can be several times too low. The layer serves as the surface. Its atoms stay near their places in the lowest arrangement found in which all touch the slab, and none of the slab's moves by over about 1.8 Å. Each energy is taken against that layer alone. Whatever the equation names is added to the whole layer. Whether such a layer would form, or last at a process's temperature, isn't tested here. Each reactant and product is at its lowest found, in a cell of its own with the whole layer.", "the_layer_alone_in_rev-vdW-DF2": {"copies_by_their_bonds": {"Al to 2 Al and 2 Co": 4, "Al to 1 Al and 2 Co": 4, "Al to 2 Al and 1 Co": 2, "Al to 2 Al": 2}, "contacts_of_bonding_length_between_copies": {"Al–Al": 30}}, "search": "The learned potential PET-MAD began 18 scans and 40 guesses with the bonds half made, and refined the lowest. DFT tried 2 of its lowest paths, and a lower one may exist. Moves between sites are taken to be faster than the step.", "known_errors": ["Against 15 barriers of small molecules on Ru, Rh, Ir and NiAl, derived from measurements (three are those of functionals that match molecular beams, one of them RPBE), the mean absolute error was 0.41 eV (46% of the mean size) in rev-vdW-DF2, 0.50 (55%) in r²SCAN+rVV10, 0.35 (39%) in optB88-vdW and 0.16 (18%) in RPBE. On average rev-vdW-DF2 put the 7 from the gas 0.56 eV (77%) too low, the 5 splittings on the surface 0.29 eV (31%) too low and the 3 recombinations 0.28 eV (22%) too high. In rev-vdW-DF2, 29 differences between them of over 0.2 eV (0.87 on average) were 58% off, and 86% had the right sign. So rev-vdW-DF2 missed our pass mark (0.2 eV and 25%, with differences under 50% off and 85% right in sign). RPBE met it. Trends between faces are barely tested. No measured case had a halogen, a precursor or a large ligand, or was on Mo or a silicide.", "In all 26 whole reactions that were checked against tabulated enthalpies (of metal halides, carbonyls and RuO₄), all four methods put the way from the gaseous precursor to the film too far uphill, by a mean 1.6 to 1.9 eV a molecule (47% to 57% of the mean size). Their spread doesn't show this error, and how it's shared among the steps is unknown.", "That check is of clean faces. Among spectators only two values were checked, water's binding among O on Ru and CO's barrier to burning among O on Rh (with 0.44 of a layer, against the measured 0.5), and the mean absolute error was 0.18 eV (20% of the mean size) in rev-vdW-DF2, 0.33 (37%) in r²SCAN+rVV10, 0.18 (21%) in optB88-vdW and 0.27 (30%) in RPBE. These are too few for a pass.", "A lower arrangement may exist. A fragment that is no step's reactant has seldom had such a start.", "Of 161 random states and tops on covered faces, a search twice as long from another seed found one lower by over 0.1 eV for 29 (18%), by 1.12 eV at most, and only a higher one for 25. It found one for 1 of the 2 that had none.", "In 14 random cases with no spin in the narrower cells, VASP's r²SCAN+rVV10 gave the saddles' heights over their two ends within 0.008 eV of this program's on average (1.0% of their mean size), and 0.04 eV at worst."], "outcome": "The top is a saddle that was converged on DFT's forces, with a negative curvature along its mode. DFT relaxations from its two sides gave the structures before and after it. Those could stop at 0.05 eV/Å, so either may be a shelf and no true minimum. The Al–Cl distance is already 2.85 Å in the minimum before this saddle, as such a bond is stretched in the reactant too. DFT also followed that first stretch, and its top lies 0.34 eV lower in rev-vdW-DF2, though that is no converged saddle.", "top_above_the_reactants_eV": {"covered": {"rev-vdW-DF2": 0.3, "r²SCAN+rVV10": 0.28, "optB88-vdW": 0.35, "RPBE": 0.12, "range": "0.23 eV, 88% of their mean size (0.07 eV without RPBE)"}}, "top_above_the_free_molecule_eV": {"covered": {"rev-vdW-DF2": -1.81, "r²SCAN+rVV10": -1.95, "optB88-vdW": -1.8, "RPBE": -0.81, "range": "1.14 eV, 72% of their mean size (0.15 eV without RPBE)", "signs": "agree"}, "clean": {"rev-vdW-DF2": -1.75, "r²SCAN+rVV10": -1.92, "optB88-vdW": -1.75, "RPBE": -0.74}}, "rise_of_the_top_from_the_clean_face_eV": {"rev-vdW-DF2": -0.05, "r²SCAN+rVV10": -0.03, "optB88-vdW": -0.05, "RPBE": -0.06, "range": "0.03 eV, of values near zero (0.02 eV without RPBE)", "signs": "too near zero to tell"}, "rates": {"about": "By transition-state theory, at kT/h over the highest in free energy of the top and the two sides, with no tunnelling, diffusion or count of equivalent paths. Where two fragments meet, a constant is per site, and is to be multiplied by both coverages. The adsorbate's atoms vibrate harmonically on a rigid slab, with imaginary modes and those under 50 cm⁻¹ raised to that, which understates the entropy of what is loosely bound. They leave out the layer's own vibrations and the entropy of its arrangements. The products apart have no energy here, so no rise to them is counted.", "°C": [200, 300, 400], "forward": {"rev-vdW-DF2_zero_point_change_to_the_top_eV": 0.0, "rev-vdW-DF2_prefactor_over_the_top_at_300_°C_per_s": "1.4e+12", "log10_rate_constant_per_s": {"rev-vdW-DF2": [9.0, 9.6, 10.0], "r²SCAN+rVV10": [9.2, 9.8, 10.1], "optB88-vdW": [8.5, 9.1, 9.6], "RPBE": [10.9, 11.2, 11.3], "range": [2.4, 2.1, 1.7], "range_without_RPBE": [0.7, 0.7, 0.5]}}, "from_the_gas": {"about": "Of an ideal gas that is trapped at every collision, and then either leaves or takes this step, on 15 sites a nm².", "collisions_per_site_and_s_at_10_Pa": [7600.0, 6900.0, 6400.0], "log10_chance_per_collision": {"rev-vdW-DF2": [0.0, 0.0, 0.0], "r²SCAN+rVV10": [0.0, 0.0, 0.0], "optB88-vdW": [0.0, 0.0, 0.0], "RPBE": [0.0, 0.0, 0.0], "range": [0.0, 0.0, 0.0], "range_without_RPBE": [0.0, 0.0, 0.0]}}}, "in_rev-vdW-DF2": {"apart": {"Al(CH3)Cl2*": "Al to 2 Al; Cl to 2 Al (×2)", "Cl*": "Cl to 2 Al"}, "along_the_path": {"before": {"eV_against_the_top_on_the_structures_mesh": -0.34, "parting_Al1–Cl6_Å": 2.85, "bonded": "Al to 2 Al; Cl to 2 Al (×2)"}, "top": {"eV_against_the_top_on_the_structures_mesh": 0.0, "parting_Al1–Cl6_Å": 3.81, "bonded": "Al to 4 Al; Cl to 2 Al; Cl to 1 Al"}, "after": {"eV_against_the_top_on_the_structures_mesh": -0.25, "parting_Al1–Cl6_Å": 3.72, "bonded": "Al to 4 Al; Cl to 2 Al (×2)"}}, "at_the_top": {"bonds_to_the_slab_Å": {"Al1–Al(l)": [2.73, 2.73, 2.87, 3.0], "Cl6–Al(l)": [2.35, 2.38], "Cl7–Al(l)": [2.33]}, "own_bonds_Å": {"Al1–C2": 1.97, "C2–H3": 1.1, "C2–H4": 1.1, "C2–H5": 1.1, "Al1–Cl7": 2.48}, "bader_charge_e": -1.28, "bader_charges_e": {"Al1": 1.2, "C2": -0.7, "H3": 0.0, "H4": 0.0, "H5": -0.0, "Cl6": -0.9, "Cl7": -0.89}, "work_function_eV": {"the_layer_alone": 4.51, "with_it": 4.54}, "wavenumbers_cm-1": "44 70 76 98 113 116 154 155 164 189 210 245 613 627 656 1162 1394 1396 2933 3006 3015", "structure_Å": "Al1 0.00 0.00 3.66; C2 0.06 -0.67 5.51; H3 0.98 -0.35 6.01; H4 -0.79 -0.28 6.10; H5 0.02 -1.77 5.54; Cl6 -2.24 -3.07 3.44; Cl7 -0.07 2.41 4.21; Al(l) 0.88 -1.86 1.86; Al(l) -2.10 0.20 1.93; Al(l) 2.27 0.43 1.96; Al(l) -0.46 2.40 1.91; Al(l) -0.80 -4.12 1.91; Al(l) -3.71 -2.06 1.87"}}, "notes": ["Al(CH3)Cl* has no energy on this layer, as no state was found in which both stay whole.", "On the clean face, the saddle's mode hardly changes the reacting Al–Cl distance, so it's mainly another motion, such as a turn, a slide or an approach to the slab.", "Past the top further bonds part, to give Al(CH3)* + 2 Cl*, so the path doesn't end at the equation's products."], "doubts": ["Some of these results are doubtful; see the notes after them."], "notes_on_the_results": {"doubts": ["Al(CH3)Cl2* is 0.51 eV higher in rev-vdW-DF2 in the lowest pose found with no bond past the usual limit.", "Cl* moves distant atoms of the slab or the layer by up to 0.47 Å, so its energy may include a change of the face itself.", "On a rigid slab the saddle has no imaginary mode, so its lowest one is left out of the rates."]}, "run_times": ["a search for a fragment's layers with the learned potential PET-MAD (84 atoms): 1,540 s on 16 vCPUs (AMD EPYC).", "anneals by molecular dynamics, and relaxations with a learned potential, and not DFT (76 atoms): 123 s on one shared H100.", "relaxations with a learned potential, and not DFT (76 atoms): 1 s on one shared H100.", "rev-vdW-DF2 relaxation of a slab in our DFT code, 5 runs (76 atoms): 30 to 67 s each on 16 vCPUs (AMD EPYC).", "rev-vdW-DF2 single point on a slab in our DFT code, with a search for lower electronic states, 4 runs (76 to 83 atoms): 16 to 696 s each on 16 vCPUs (AMD EPYC, Intel Xeon).", "a search for a fragment's poses with the learned potential PET-MAD (83 atoms): 858 s on 16 vCPUs (Intel Xeon).", "a search for a step's saddles with the learned potential PET-MAD (83 atoms): 1,425 s on 16 vCPUs (Intel Xeon).", "rev-vdW-DF2 search for a saddle and its ends in our DFT code, with the learned potential PET-MAD choosing the steps, 2 runs (83 atoms): 367 to 556 s each on 16 vCPUs (AMD EPYC).", "r²SCAN+rVV10 single point on a slab in our DFT code, with a search for lower electronic states, 2 runs (76 to 83 atoms): 139 to 220 s each on 16 vCPUs (AMD EPYC, Intel Xeon).", "optB88-vdW single point on a slab in our DFT code, with a search for lower electronic states, 2 runs (76 to 83 atoms): 23 to 59 s each on 16 vCPUs (AMD EPYC).", "RPBE single point on a slab in our DFT code, with a search for lower electronic states, 2 runs (76 to 83 atoms): 20 to 25 s each on 16 vCPUs (AMD EPYC).", "rev-vdW-DF2 force constants of an adsorbate by finite differences in our DFT code, 2 runs (83 atoms): 137 to 263 s each on 16 vCPUs (AMD EPYC)."]}